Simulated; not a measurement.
{"formula": "MnCoAl5", "space_group": "P4/mmm", "property": "relaxed structure and formation energy", "method": {"name": "r²SCAN", "program": "dft", "known_error": "On magnetic metals in our tests, it missed measured formation enthalpies by 0.08 eV per atom and volumes by 2% on average. Its competing phases and elements may have used one too. Put on one zero, their energies agreed within 0.13 meV per atom in nine of ten, but about one magnetic run in fifty ended in another state."}, "notes": ["A learned potential took the relaxation's first steps, and DFT finished it. No distortion of lower symmetry was looked for, except any that an order of spins or orbitals brings, so the crystal may be unstable against one.", "The hull is built from a list of measured and predicted phases of these elements, in the same method. Most of those were relaxed by a learned potential and then loosely by DFT, which in a few left the potential's cell as it was.", "In our tests the cohesive energies of 22 transition metals missed by 0.4 eV per atom on average, and a compound carries its elements' errors in proportion.", "The states at the Fermi level are averaged over about 0.1 eV.", "A label such as Al1 counts that element's sites, in the structure's order.", "The formation energy is relative to antiferromagnetic δ-Mn (lower in r²SCAN than its usual form), ferromagnetic fcc Co (lower in r²SCAN than its usual form) and fcc Al.", "Our list of phases has no other structure of this formula, so none was compared.", "r²SCAN puts the magnetic metals Cr, Fe and Co too low in energy beside many of their compounds, so one that has been made can seem unstable, most of all where that element is among its competing phases. In our tests, the formation energies of CoSb, Co₂P, Zr₂Co, HfCo₂, FeGe, FeSi and Cr₃Si lay about 0.1 to 0.2 eV per atom above measured ones, but those of Pt's alloys with Cr or Fe (CrPt₃, FePt, FePt₃ and Fe₃Pt) lay about as far below.", "r²SCAN can give a metal moments that are too large, or that the real one lacks, and can choose the wrong order."], "caution": "Some of these results are doubtful; see the notes after them.", "values": {"formation_energy_eV_per_atom": -0.277, "energy_above_hull_meV_per_atom": 47, "cohesive_energy_eV_per_atom": 3.98, "band_gap_eV": 0.0, "states_at_fermi_level_per_eV_per_atom": 0.28, "unenhanced_sommerfeld_coefficient_mJ_per_K2_per_mol_of_atoms": 0.67, "density_g_per_cm3": 4.01, "volume_Å3_per_atom": 14.73, "magnetic_order": "ferromagnetic", "kind_of_order_is_decided_in_this_method": false, "net_moment_μB_per_formula_unit": 3.49, "dimensions_of_bonding": 3, "is_polar": false, "nearest_neighbours_Å": {"Co–Al": 2.4, "Al–Al": 2.62, "Mn–Al": 2.75}, "neighbours": {"Mn": "12 Al (8 at 2.75 and 4 at 2.84 Å)", "Co": "8 Al at 2.40 Å [cube]", "Al1": "8 Al at 2.75 Å and 4 Mn at 2.84 Å [cuboctahedron]", "Al2": "2 Co at 2.40 Å, 7 Al (1 at 2.62, 2 at 2.75 and 4 at 2.84 Å) and 2 Mn at 2.75 Å"}, "shortest_distances_of_other_pairs_Å": {"Mn–Co": 3.19}, "lowest_mixture_of_other_formulas": [{"formula": "Co2Al5", "space_group": "P6_3/mmc", "share_of_atoms": 0.5, "formation_energy_eV_per_atom": -0.408, "structure_is_from": "the Materials Project"}, {"formula": "Mn3Al10", "space_group": "P6_3/mmc", "share_of_atoms": 0.309, "formation_energy_eV_per_atom": -0.214, "structure_is_from": "the Materials Project"}, {"formula": "Mn3Al5", "space_group": "I4/mmm", "share_of_atoms": 0.191, "formation_energy_eV_per_atom": -0.283, "structure_is_from": "Alexandria"}], "energy_above_that_mixture_meV_per_atom": 47}, "structure": {"cell": {"a": 4.019, "c": 6.384}, "sites": [["Mn", "1a", 0, 0, 0], ["Co", "1b", 0, 0, 0.5], ["Al", "1c", 0.5, 0.5, 0], ["Al", "4i", 0, 0.5, 0.295]], "relaxed_in": "r²SCAN", "before_relaxation": {"source": "a calculated one from the Alexandria database", "space_group": "P4/mmm", "cell": {"a": 4.033, "c": 6.364}, "sites": [["Mn", "1a", 0, 0, 0], ["Co", "1b", 0, 0, 0.5], ["Al", "1c", 0.5, 0.5, 0], ["Al", "4i", 0, 0.5, 0.2918]]}}, "notes_on_the_results": {"notes": ["The magnetic order is undecided, since the lowest states are too close to rank with confidence."]}, "run_times": {"relaxation_and_ground_state": ["The learned potential PET-OMat, first guess at the structure, which DFT may not use (7 atoms): 12 s on 4 vCPUs (AMD EPYC).", "r²SCAN single point, 12 runs (spin-polarised): from 4 s (7 atoms, 96 k-points) to 23 s (14 atoms, 432 k-points) on 4 vCPUs, summing to 2.7 min.", "r²SCAN single point, 2 runs (14 atoms, spin-polarised, light settings): 8 s (216 k-points) and 9 s (250 k-points) on 16 vCPUs (AMD EPYC).", "r²SCAN relaxation, 2 runs (7 atoms, spin-polarised): 24 s (384 k-points, 5 steps) and 24 s (810 k-points, 4 steps) on 4 vCPUs (Intel Xeon).", "r²SCAN relaxation (14 atoms, 243 k-points, spin-polarised, 6 steps): 4 s on one H100 GPU.", "r²SCAN single point with band energies (7 atoms, 864 k-points, bands at 209 k-points, spin-polarised): 35 s on 4 vCPUs (Intel Xeon Platinum 8259CL).", "Together these used 22 vCPU-minutes and 4 s of an H100."]}}